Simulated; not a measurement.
{"formula": "La2NiSnO6", "space_group": "R-3", "property": "Mössbauer parameters", "of": {"nucleus": "119Sn"}, "method": {"name": "r²SCAN", "program": "dft", "known_error": "In our tests its isomer shifts missed 27 measured ones by 0.12 mm/s on average, and its splittings were typically a quarter off, and too large for tin(II)."}, "notes": ["The parameters are for atoms at rest. Velocities are for the γ ray of 23.87 keV. They are calculated without the U, on the structure and in the magnetic order that r²SCAN+U gave. The splitting has the sign of eQVzz, for the excited level's tabulated quadrupole moment Q of −132 mb (Stone, IAEA, INDC(NDS)-0833, 2021).", "The hyperfine field rests on the calculated magnetic order, leaves out its orbital and dipolar parts, and isn't given as a value. At Sb in Pd₂MnSb it was 15% too large (Phys. Rev. C 13, OSTI 7362589).", "The isomer shift is against CaSnO₃ or SnO₂, from the density at the nucleus by a straight line that is fitted to the measured shifts of 27 sites. How well it ranks similar crystals hasn't been tested.", "Spin–orbit coupling is left out, which can move the gradients at and beside Sn. In our tests it moved some heavy elements' by next to nothing, and Bi's in Bi₂Se₃ by over half.", "The gradients are those of the magnetic state, whose order, uneven filling of the orbitals or slight distortion can give a site a gradient or an asymmetry that the structure's symmetry forbids.", "The remaining notes are on the crystal's structure and ground state.", "In our tests on oxides of divalent Mn or Ni, the gap in r²SCAN with a U was mostly too narrow, by up to 1.8 eV.", "r²SCAN+U can choose the wrong magnetic order, or give one to a crystal that really has none."], "caution": "The crystal's structure or ground state is in some doubt; see the notes after the results.", "values": {"sites": {"Sn": {"isomer_shift_mm_per_s": 0.17, "quadrupole_splitting_mm_per_s": -0.17, "Vzz_1e21_V_per_m2": 2.05, "asymmetry": 0.01, "Vzz_axis": "along c", "contact_hyperfine_field_T": null}}}, "structure": {"cell": {"a": 5.72, "c": 13.615}, "sites": [["La", "6c", 0, 0, 0.249], ["Ni", "3a", 0, 0, 0], ["Sn", "3b", 0, 0, 0.5], ["O", "18f", 0.0032, 0.4174, 0.2503]], "relaxed_in": "r²SCAN+U (U = 2.4 eV on Ni)", "starting_structure": "a calculated one from the Alexandria database"}, "ground_state": {"method": "r²SCAN+U", "program": "dft", "energy_above_hull_meV_per_atom": 20, "magnetic_order": "antiferromagnetic"}, "notes_on_the_results": {"notes": ["At Sn the calculation gives a contact hyperfine field of size 8.8 T.", "By Löwdin's projections, Sn's valence shell holds 0.79 s and 1.56 p electrons, of which the p orbital along the axis of Vzz holds 0.53 electrons, and the two across it 0.52 each on average. These counts move charge from anions to cations, so they compare only between sites with like neighbours, and to about 0.03 electron. In our tests an imbalance of under 0.2 electron followed the gradient poorly. In a few test crystals an s electron was worth about +3.6 mm/s of shift, and a p electron −0.4.", "The remaining notes are on the crystal's structure and ground state.", "Another structure of this formula, one from Alexandria in space group P2_1/c, lies 16 meV per atom below the crystal.", "In rougher runs, whose k-points may differ, another magnetic order lies only 0.4 meV per Ni above the one that is given, and has a gap in r²SCAN+U that is about 0.4 eV wider."]}, "run_times": {"this_property": ["r²SCAN single point, 2 runs (20 atoms, spin-polarised): 8 s (36 k-points) and 16 s (150 k-points) on 16 vCPUs (AMD EPYC).", "r²SCAN single point with electric field gradients (20 atoms, 150 k-points, spin-polarised): 44 s on 16 vCPUs (AMD EPYC).", "r²SCAN single point (20 atoms, 150 k-points, spin-polarised): 59 s on 16 vCPUs (AMD EPYC).", "Together these used 34 vCPU-minutes."]}}